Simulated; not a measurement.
{"formula": "La5RuTe2", "space_group": "Pbam", "property": "optical response and colour of a metal", "method": {"name": "r²SCAN+rVV10", "program": "dft", "known_error": "In our tests on 21 metals, its reflectance near 633 nm missed the measured one by 4 percentage points in the median, but by 19 to 28 in copper, TiN and AuAl₂, and in an earlier test by 38 in VN."}, "notes": ["The spectrum is that of independent particles, without local fields or spin–orbit coupling. The free electrons' damping isn't calculated, but taken as 0.1 eV. The transitions between bands are smeared by 0.1 eV, and their lifetimes, which would smooth peaks and dips, are left out.", "A reflectance is a flat surface's at normal incidence, and the colour is that of its mirror reflection in daylight. They and ε are means over polarisations. The film is free-standing and has that mean ε, and the sunlight is AM1.5G. The sphere is far smaller than the wavelength, and a value for a range is a mean over photon energy.", "r²SCAN+rVV10 misplaces the f levels of La, so the transitions from or to them are unreliable.", "The lowest plasmon is taken as the first energy at which ε₁ rises through zero with an ε₂ under 2, or under 5 if that zero is sharp. The strongest peak of energy loss can lie far higher. Over 8 eV ε₁ often grazes zero, so the plasmon can be many eV wide, and another zero could have counted. Its energy hasn't been tested against measurement."], "values": {"unscreened_plasma_energy_of_free_electrons_eV": 1.98, "least_unscreened_plasma_energy_over_polarisations_eV": 1.55, "polarisation_of_plasmon_and_onset": "along c", "lowest_plasmon_eV": 11.86, "interband_onset_eV": null, "reflectance_percent": {"450 nm": 37, "550 nm": 48, "633 nm": 50, "650 nm": 50}, "permittivity_at_633_nm": {"ε1": -1.7, "ε2": 13}, "interband_ε2": {"0.5 eV": 102, "0.75 eV": 54, "1 eV": 35, "1.25 eV": 23, "1.5 eV": 16, "2 eV": 13, "3 eV": 9.7, "5 eV": 9.2}, "plasmonic_quality_−ε1/ε2_at_633_nm": 0.13, "colour_CIELAB": {"L*": 74, "a*": 0, "b*": 11, "C*": 11}, "sunlight_absorbed_by_an_opaque_piece_percent": 44, "daylight_through_a_10_nm_film_percent": 37, "width_of_hyperbolic_range_eV": 0.0, "absorption_of_a_small_sphere_in_water_um2_per_um3": {"400 to 700 nm": 22, "700 to 1350 nm": 7.1}, "mean_interband_ε2_from_800_to_2500_nm": 40}, "structure": {"cell": {"a": 8.271, "b": 12.759, "c": 4.646}, "sites": [["La", "2a", 0, 0, 0], ["La", "4g", 0.1214, 0.307, 0], ["La", "4h", 0.2014, 0.559, 0.5], ["Ru", "2c", 0, 0.5, 0], ["Te", "4h", 0.0895, 0.8232, 0.5]], "relaxed_in": "r²SCAN+rVV10", "starting_structure": "a guess, made by putting other elements into another crystal's structure, and relaxing or resizing it with learned potentials"}, "ground_state": {"method": "r²SCAN+rVV10", "program": "dft", "energy_above_hull_meV_per_atom": 0, "magnetic_order": "none"}, "notes_on_the_results": {"notes": ["The free electrons' plasma energy is 1.98 eV (1.9 along a, 1.5 along b and 2.4 along c). The plasmon is given for light polarised along c, where the crystal conducts best. That polarisation's ε₁ first rises through zero at 0.17 eV, but with an ε₂ of 228 that is too damped to count as a plasmon. The lowest zero that is sharp, or has little loss, is the plasmon at 11.86 eV.", "Up to 8 eV, the mean ε₂ of the transitions between bands has a local peak of 9.9 at 4.6 eV. For light polarised along c, the ε₂ of the transitions between bands is already over 1 at 0.3 eV, the lowest energy that is looked at, so no onset is given. A clear window, in which it stays under 1 just above the plasmon, is looked for only where the plasmon lies under 5 eV.", "At 633 nm, depending on the polarisation, it reflects 53% along a, 53% along b and 44% along c, a contrast of 8 points by the unrounded values.", "Between 0.5 and 5 eV, a small sphere of it in water absorbs with its most prominent peak at 2.52 eV, where its cross-section for each volume is 28 μm² per μm³ and ε is −1.8 + 8.0i for the polarisation that absorbs most. By 5 eV that cross-section has risen further, to 52. The sphere's plasmon needs ε₁ near −3.5 and a small ε₂.", "From 2.86 eV to 3.47 eV, ε₁ is negative for one polarisation and positive for another, and that is the widest of several such stretches. But to count as hyperbolic it has to be larger in size than ε₂ in both, and no such range is 0.05 eV wide. Within that stretch it comes nearest at 3.22 eV, where ε is −1.3 + 8.4i along a, 1.4 + 9.0i along b and 1.3 + 9.2i along c."]}, "run_times": {"this_property": ["r²SCAN+rVV10 single point with independent-particle optics (16 atoms, 120 k-points, 30-point k-mesh for the optics, 368 bands, k·p interpolation between the k-points): 78 s on 16 vCPUs (AMD EPYC)."]}}